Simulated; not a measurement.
{"property": "XPS core-level shifts at a defect", "host": "monoclinic HfO₂", "formula": "HfO2", "space_group": "P2_1/c", "defect": "Br on a site of O", "symbol": "Br_O(+1)", "charge": 1, "series": ["Core-level shifts of the host's atoms around a guest on a site of O in monoclinic HfO₂"], "method": "Every value is calculated by DFT, and not measured, in the plane-wave PAW program VASP 6.6.1. The cell has 144 sites, on a lattice from r²SCAN in our DFT code, with one mean-value k-point, a cutoff of 410 eV and the PAW files Br_GW, Hf_sv_GW and O. The start is the lowest state of this charge in an earlier search of many sites, shapes and spins, in r²SCAN and HSE06. Its relaxation is in the meta-GGA r²SCAN, as a closed shell. That state's bonds, charges and core levels are used to choose at most three atoms, within 5.5 Å of the defect. On that structure, r²SCAN, the screened hybrid HSE06 and the GGA PBEsol give each one's binding energy as the difference of two total energies (ΔSCF), without and with a whole core hole. Its electron leaves the cell, the valence electrons relax, and the atoms and the other core electrons are held. The hole has no spin, and there is no spin–orbit coupling. Such an energy holds a constant of the PAW file, so only its shift is given, from a reference in the same supercell. Our own code aligns each cell with the perfect one by its far atoms' core levels, and takes out the potential of a charged defect's images, as Kumagai and Oba's point charges (Phys. Rev. B 89, 195205) in the crystal's calculated static permittivity. Bader charges are from critic2, with the smooth valence density summed in the whole density's basins, so they can differ from all-electron ones. The warm-ups start from neutral atoms' density, which in a charged cell draws a harmless warning from VASP's mixer (BRMIX).", "definitions": "A positive shift is to a higher binding energy. It's that between two peaks of one sample, with one Fermi level, in the limit of few defects. A defect that moves the Fermi level also moves all the peaks together, which isn't counted. A charged defect's own potential is counted, with no screening by free carriers or by a nearby defect of the other sign. The initial-state part is from the Kohn–Sham core level in the ground state, and the screening part is the rest, which is negative where the electrons screen the hole better than at the reference. The final state is the one that an SCF with a closed shell reached, and there are no satellites, widths or intensities. Few atoms lie beside a dilute defect, so a shift doesn't show that its peak could be seen. A small v is a vacancy.", "lab_check": "This method missed its lab check, whose mark was a mean miss of 25%. On 36 shifts of a host's atom with one or two known bonds changed, r²SCAN's mean miss was 0.63 eV, or 56% of the measured shifts' mean size (59% in HSE06 and 52% in PBEsol). Of the 34 that were measured at 0.3 eV or more, it gave 33 the right sign and 1 almost no shift, but it gave the smaller shift of Si–H in silicon the wrong sign. All are lines of O, C, Si, Ge or As, so no metal's line was checked, and none was measured at a lone defect in a bulk crystal. They are of the same bond at a surface, at an interface or in a film, where its strain, screening and charge differ. Our shift was too large in 13 of the 14 where our defect was charged (mostly O–H), and too small in 15 of the 22 where it was neutral. On 6 shifts between two forms of a guest, mostly in heavily doped or implanted samples, r²SCAN's mean miss was 2.55 eV (89%), with every sign right. Most of that miss is from two shifts in SiO₂ between forms of opposite charge, which it made about 2.5 times too large.", "known_error": "In our tests in r²SCAN, a cell about twice as large moved 35 shifts at 16 charged defects by a mean 0.02 eV (1.5% of their mean size) and at most 0.08, and 12 shifts at 6 neutral ones by a mean 0.04 eV (6%) and at most 0.15, at a deep defect in silicon. A cutoff of 600 eV with harder PAW files for the light elements moved 20 shifts by a mean 0.01 eV (0.7%). Like atoms' core levels in the perfect cells differ by up to 0.04 eV, and mostly by under 0.01, so a shift of under 0.1 eV means little. Searching 47 defects again, with three times the random moves, found a state that was over 0.1 eV lower at 5 of their 154 stable charges (3%), all in oxides.", "notes": ["A list of an atom's neighbours stops at twelve or fourteen, and may skip mere contacts, so more atoms can lie within its range of lengths.", "Br's own line isn't given, as this defect is the reference for Br's other forms in this crystal.", "In our tests on a few gas molecules, this PAW file for Hf, with its frozen core, made Hf 4f shifts from the HfO₂ molecule's line about 0.3 eV (19%) larger than all-electron ΔSCF's in PySCF."], "lines": [{"line": "Hf 4f", "atom": "Hf5", "which": "the Hf whose bonds the defect changes most, or one of several such, which is on or near a site of its own, 2.7 Å from the nearest part of the defect", "neighbours_in_r²SCAN": "6 O at 2.03 to 2.23 Å and 1 Br at 2.69 Å", "Bader_charge_in_r²SCAN_e": 2.6, "against": "the line of Hf in the perfect crystal", "shift_eV": {"r²SCAN": 0.39, "HSE06": 0.41, "PBEsol": 0.36}, "agreement_between_methods": "The three methods agree on the sign. They span 0.05 eV, or 13% of their mean size.", "parts_in_r²SCAN_eV": {"initial_state": 0.49, "screening": -0.1}, "alignment_and_images_included_in_r²SCAN_eV": 0.27, "reference_sites_in_r²SCAN": [{"neighbours": "7 O at 2.04 to 2.25 Å", "Bader_charge_e": 2.65}]}, {"line": "O 1s", "atom": "O20", "which": "of the O at and around the defect, the one with the largest initial-state shift, which is on or near a site of its own, 4.4 Å from the nearest part of the defect", "neighbours_in_r²SCAN": "4 Hf at 2.02 to 2.27 Å", "Bader_charge_in_r²SCAN_e": -1.32, "against": "the line of O on the same kind of site in the perfect crystal", "shift_eV": {"r²SCAN": 0.66, "HSE06": 0.67, "PBEsol": 0.64}, "shift_from_the_mean_line_of_all_its_sites_eV": {"r²SCAN": 0.9, "HSE06": 0.93, "PBEsol": 0.88}, "agreement_between_methods": "The three methods agree on the sign. They span 0.03 eV, or 5% of their mean size.", "parts_in_r²SCAN_eV": {"initial_state": 0.6, "screening": 0.06}, "alignment_and_images_included_in_r²SCAN_eV": 0.26, "reference_sites_in_r²SCAN": [{"is_this_atom's": true, "share": 0.5, "neighbours": "4 Hf at 2.14 to 2.25 Å", "Bader_charge_e": -1.35, "shift_from_the_mean_eV": 0.24}, {"share": 0.5, "neighbours": "3 Hf at 2.04 to 2.14 Å", "Bader_charge_e": -1.29, "shift_from_the_mean_eV": -0.24}]}], "structure_in_r²SCAN": {"shape": "One Br lies 0.76 Å from a 3-fold site of O, with 3 Hf at 2.48 to 2.69 Å and 9 O at 2.62 to 3.05 Å. The site of O that holds Br is of kind 2 of 2, which has 3 Hf at 2.04 to 2.14 Å in the perfect crystal.", "largest_force_eV_per_Å": 0.02, "triplet_above_the_closed_shell_at_this_structure_and_k_point_eV": 4.62, "nearest_and_most_shifted_atoms": {"columns": "atom, x, y and z (Å from the defect's middle), Bader charge (e), and initial-state shift (eV; Hf 4f and O 1s) from its own site in the perfect crystal, or for one of the defect's own atoms from its reference", "rows": ["Br1 0.000 0.000 0.000 -0.57 –", "Hf2 2.304 0.854 -0.348 +2.55 +0.31", "Hf3 -1.155 -2.192 0.212 +2.56 +0.32", "O4 0.979 2.413 0.275 -1.29 +0.11", "Hf5 -0.547 0.338 -2.613 +2.60 +0.49", "O6 -2.028 -0.902 -1.549 -1.36 +0.24", "O7 -0.386 -1.501 2.230 -1.30 -0.02", "O8 -1.611 1.858 -1.368 -1.35 +0.19", "O9 1.262 1.324 -2.211 -1.30 +0.26", "O10 2.638 -0.718 1.073 -1.35 +0.23", "O11 -2.594 -0.840 1.094 -1.35 +0.14", "O12 -2.036 1.719 1.278 -1.36 +0.10", "O13 0.720 -2.938 0.366 -1.30 +0.40", "Hf14 -1.395 0.224 2.713 +2.65 +0.24", "O15 0.361 1.290 2.905 -1.30 +0.23", "Hf16 -3.165 0.674 -0.351 +2.65 +0.27", "Hf17 -0.908 3.306 0.072 +2.65 +0.34", "O18 3.203 1.794 1.292 -1.34 +0.40", "O19 -1.668 -3.455 -1.299 -1.34 +0.40", "O20 -2.125 -3.553 1.344 -1.32 +0.60", "O21 3.671 1.922 -1.379 -1.33 +0.47", "O22 -1.160 1.757 -3.958 -1.34 +0.38"]}, "primitive_cell_Å": ["5.1136 0.0000 -0.0068", "0.0000 5.1816 0.0000", "-0.8647 0.0000 5.2237"], "supercell_matrix": [[-1, 2, -1], [1, 2, 1], [2, -1, -1]], "nearest_image_Å": 12.4}, "run_times": ["r²SCAN relaxation in VASP, with core levels and a triplet's single point (144 atoms): 938 s on 16 vCPUs (Intel Xeon).", "r²SCAN relaxation of the perfect cell in VASP, with core levels and Bader charges (144 atoms): 341 s on 16 vCPUs (AMD EPYC).", "r²SCAN single point in VASP, and its Bader charges in critic2, 2 runs (144 atoms): 273 to 274 s each on 16 vCPUs (AMD EPYC).", "r²SCAN single points without a core hole and with each, in VASP, from a semilocal warm-up, 3 runs (144 atoms): 455 to 891 s each on 16 vCPUs (AMD EPYC).", "HSE06 single point without a core hole, in VASP, from a semilocal warm-up, 2 runs (144 atoms): 1,096 to 1,875 s each on 16 vCPUs (Intel Xeon).", "HSE06 single point with a core hole, in VASP, from a semilocal warm-up, 5 runs (144 atoms): 1,254 to 1,965 s each on 16 vCPUs (AMD EPYC, Intel Xeon).", "PBEsol single points without a core hole and with each, in VASP, from a semilocal warm-up, 3 runs (144 atoms): 370 to 549 s each on 16 vCPUs (AMD EPYC).", "PBEsol single point without a core hole, in VASP, from a semilocal warm-up (144 atoms): 222 s on 16 vCPUs (AMD EPYC)."]}